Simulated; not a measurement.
{"formula": "SrMg4Ir2", "space_group": "P4_2/mnm", "property": "plasma frequency and Fermi velocity", "method": {"name": "r²SCAN", "program": "The DFT code and BoltzTraP2 26.3.1", "known_error": "In our tests on 28 metals, its plasma frequencies missed the measured ones by 13% in the median and were mostly too high, most of all in the magnets Fe and FeSn, at 1.7 and 2.6 times the measured."}, "notes": ["BoltzTraP2 interpolated the bands from 195 irreducible k-points. The sums over the Fermi surface are at 300 K, without spin–orbit coupling. The plasma frequency is Drude's, unscreened. All electrons are taken to have one mean free path λ, which isn't calculated. Correlations that make electrons heavier are left out."], "structure": {"cell": {"a": 8.183, "c": 4.323}, "sites": [["Sr", "2a", 0, 0, 0], ["Mg", "8i", 0.1685, 0.5872, 0], ["Ir", "4f", 0.2729, 0.2729, 0]], "relaxed_in": "r²SCAN", "starting_structure": "a calculated one from the Alexandria database"}, "values": {"plasma_frequency_eV": 3.98, "rms_fermi_velocity_1e5_m_per_s": 5.89, "resistivity_times_mean_free_path_1e-16_ohm_m2": 19.6, "lowest_plasma_frequency_eV": 3.66, "highest_plasma_frequency_eV": 4.13, "resistivity_times_mean_free_path_along_best_axis_1e-16_ohm_m2": 19.0, "resistivity_times_mean_free_path_along_worst_axis_1e-16_ohm_m2": 21.0}, "ground_state": {"method": "r²SCAN", "program": "dft", "energy_above_hull_meV_per_atom": 58, "magnetic_order": "none"}, "notes_on_the_results": {"notes": ["The plasma frequency is 4.13 eV in the ab plane and 3.66 along c, with a root mean square of 3.98. On their own k-mesh, these sums have 0.36 states per eV and atom at the Fermi level.", "The resistivity times λ is 19.0 × 10⁻¹⁶ Ω m² in the ab plane and 21.0 along c, with a harmonic mean of 19.6."]}, "run_times": {"this_property": ["r²SCAN single point with band energies, 5 runs (14 atoms, 160 k-points): from 9 s (bands at 40 k-points) to 23 s (bands at 320 k-points) on 16 vCPUs, summing to 84 s.", "BoltzTraP2, band interpolation and Boltzmann transport, 3 runs (14 atoms, 7 bands): from 5 s (40 irreducible k-points) to 6 s (195 irreducible k-points) on 4 vCPUs (AMD EPYC), summing to 17 s.", "Together these used 24 vCPU-minutes."]}}